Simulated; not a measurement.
{"formula": "Ba2Fe2AlF11", "space_group": "P3_2", "property": "orbital make-up of the electronic states", "method": {"name": "r²SCAN+U (U = 2.5 eV on Fe), with Löwdin's projections of the states", "program": "our DFT code", "known_error": "In our tests on eleven compounds of Cr to Ni, VASP's U, which acts on other orbitals than our DFT code's, gave the d states 1 to 9 points more of the valence edge, in one made the lowest empty state another band's, and moved the d states' centre up by up to 0.4 eV and the anion's p down by up to 0.6 in the five where those were compared, while another choice of orbitals often changes a share by 10 to 60% of itself."}, "notes": ["Our DFT code projects the states on free atoms' orbitals, made orthogonal by Löwdin's method, and our own script averages over energy, so counts and shares are approximate.", "A shell's centre is the mean energy of the middle 80% of its filled states, over all its element's atoms, and its marks are the means around their 10% and 90% points. Its count includes its share of the bonds, so a formally empty shell has one too.", "What a shell has below the lowest energy that is counted, as in the 2s bands of N, O and F, is left out, so its count can be short.", "Energies are from the valence-band top, and states are counted down to −12 eV, or −17 for Ba 5p. A shell may have gaps between its marks, so its centre is a mean and needn't be a level. Weight in a distant band can pull a mark far out, and the centre too.", "The U lowers the filled states of the shell that it acts on and raises the empty ones, so these figures depend on its size.", "The shares of the highest filled and the lowest empty state are means over any states that are degenerate with them. Those within 0.3 eV can differ, since a flatter band nearby can outweigh that state.", "The rest of the states lies in shells that aren't named, such as most elements' outer s, or in no orbital, as between the atoms. Most metals' empty p shells aren't projected on, so their neighbours' counts and shares take in part of that weight.", "The empty d shell of Ba is projected on for the shares, and not for the counts.", "The d shell of Ba is wide enough to take in part of the neighbours' states, so its weight in the filled states can be too high.", "These states are calculated without spin–orbit coupling, which would split Ba 5p.", "The remaining notes are on the crystal's structure and ground state.", "In our tests on five chlorides and bromides, the gap in r²SCAN with a U was up to 1.5 eV too narrow. We have tested no fluoride, whose gap may be several eV too narrow.", "r²SCAN+U can choose the wrong magnetic order, or give one to a crystal that really has none."], "caution": "The crystal's structure or ground state is in some doubt; see the notes after the results.", "structure": {"cell": {"a": 7.352, "c": 14.194}, "sites": [["Ba", "3a", 0.0085, 0.1377, 0], ["Ba", "3a", 0.1602, 0.5105, 0.5326], ["Fe", "3a", 0.0204, 0.6798, 0.1165], ["Fe", "3a", 0.439, 0.1385, 0.6095], ["Al", "3a", 0.4995, 0.1729, 0.1276], ["F", "3a", 0.0069, 0.7534, 0.9761], ["F", "3a", 0.0071, 0.6076, 0.2571], ["F", "3a", 0.0908, 0.421, 0.841], ["F", "3a", 0.1383, 0.0453, 0.8213], ["F", "3a", 0.1544, 0.3626, 0.3111], ["F", "3a", 0.1539, 0.5191, 0.0795], ["F", "3a", 0.296, 0.2385, 0.1409], ["F", "3a", 0.4118, 0.0711, 0.0152], ["F", "3a", 0.4131, 0.2709, 0.4639], ["F", "3a", 0.5498, 0.225, 0.7554], ["F", "3a", 0.5635, 0.2524, 0.2501]], "relaxed_in": "r²SCAN+U (U = 2.5 eV on Fe)", "starting_structure": "a calculated one from the Materials Project"}, "values": {"filled_shells": {"Ba 5p": {"electrons_per_atom": 6.0, "centre_eV": -11.82, "lower_mark_eV": -12.0, "upper_mark_eV": -10.8}, "Fe 3d": {"electrons_per_atom": 6.1, "centre_eV": -3.32, "lower_mark_eV": -6.4, "upper_mark_eV": -0.4}, "Al 3p": {"electrons_per_atom": 0.5, "centre_eV": -6.53, "lower_mark_eV": -7.6, "upper_mark_eV": -4.9}, "F 2p": {"electrons_per_atom": 5.7, "centre_eV": -5.0, "lower_mark_eV": -6.8, "upper_mark_eV": -3.6}}, "shares_within_0.3_eV_of_the_valence_band_top_percent": {"Fe 3d": 93, "F 2p": 6, "the rest": 1}, "shares_within_0.3_eV_of_the_conduction_band_bottom_percent": {"Fe 3d": 88, "F 2p": 4, "Ba 5d": 1, "the rest": 7}, "shares_of_the_highest_filled_state_percent": {"Fe 3d": 95, "F 2p": 4, "the rest": 1}, "shares_of_the_lowest_empty_state_percent": {"Fe 3d": 76, "F 2p": 4, "Ba 5d": 1, "the rest": 19}, "other_spins_edge_below_the_valence_band_top_eV": 0.05, "other_spins_edge_above_the_conduction_band_bottom_eV": 0.05, "top_and_bottom_have_opposite_spins": false}, "ground_state": {"method": "r²SCAN+U", "program": "our DFT code", "energy_above_hull_meV_per_atom": 27, "magnetic_order": "ferrimagnetic", "kind_of_order_is_decided_in_this_method": false}, "notes_on_the_results": {"notes": ["The highest energy at which Ba 5p holds most of the states is −11.65 eV, and the next band begins 3.50 eV above that.", "The remaining notes are on the crystal's structure and ground state.", "The magnetic order is undecided, since the lowest states are too close to rank with confidence.", "The gap depends on the order: in r²SCAN+U and on the same k-points, another state, with opposed spins and no net moment, has a gap that is 0.09 eV wider.", "The electrons with a U may settle in several states, and this is the lowest that a search found in this cell."]}, "run_times": {"this_property": ["Our DFT code, r²SCAN+U single point with density of states, 2 runs (48 atoms, 48 k-points, 324-point k-mesh for the density of states, spin-polarised): 15 to 37 min each on 16 vCPUs.", "Of these, the runs added for the analysis of the shells (methods run: r²SCAN+U) used 10 vCPU-hours.", "Of these, the runs added for the analysis of the band edges (methods run: r²SCAN+U) used 3.9 vCPU-hours.", "A calculation may also rest on runs that weren't added for it."]}}